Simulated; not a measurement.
{"formula": "Ag3TiF8", "space_group": "C222", "property": "magnetic ordering temperature, exchange couplings and magnons", "method": {"name": "r²SCAN linear response, with a classical Monte Carlo", "program": "The DFT code and UppASD 6.0.2"}, "notes": ["These values belong to the calculated collinear order, which may well not be the real one, and another order would have others.", "The spins are turned slightly, with all the electrons free to relax, and the energy is mapped on E = −Σ J e·e over pairs of unit vectors, so a positive J favours parallel spins.", "The model leaves out anisotropy, which can hold a collinear order against a small gain.", "The Curie–Weiss temperature is much rougher than an ordering temperature, and can have the wrong sign where couplings compete.", "A coupling's neighbours are the number of such pairs that an atom of its first site has, on average.", "An element's sites are numbered as they come in the structure.", "The remaining notes are on the crystal's structure and ground state.", "Without a U, r²SCAN can turn an insulating oxide or halide with moments into a metal.", "r²SCAN can give a metal moments that are too large, or that the real one lacks, and can choose the wrong order."], "caution": "Some of these results are doubtful; see the notes after them.", "structure": {"cell": {"a": 5.474, "b": 11.007, "c": 6.851}, "sites": [["Ag", "2a", 0, 0, 0], ["Ag", "4k", 0.25, 0.25, 0.7582], ["Ti", "2d", 0, 0, 0.5], ["F", "4g", 0, 0.1952, 0], ["F", "4h", 0, 0.1745, 0.5], ["F", "8l", 0.235, 0.0158, 0.6943]], "relaxed_in": "r²SCAN", "starting_structure": "a calculated one from the Alexandria database"}, "values": {"curie_temperature_K": null, "mean_field_temperature_K": null, "curie_weiss_temperature_K": 117, "model_keeps_the_order": false, "magnon_bandwidth_meV": null, "mean_spins_with_what_they_induce_μB": {"Ag1": 0.39, "Ag2": 0.31}, "chief_couplings": [{"pair": "Ag1–Ag2", "distance_Å": 3.49, "neighbours": 4, "J_meV": 2.9}, {"pair": "Ag1–Ag2", "distance_Å": 5.21, "neighbours": 4, "J_meV": 0.28}, {"pair": "Ag2–Ag2", "distance_Å": 4.3, "neighbours": 2, "J_meV": 20.4}, {"pair": "Ag2–Ag2", "distance_Å": 4.47, "neighbours": 2, "J_meV": 2.2}, {"pair": "Ag2–Ag2", "distance_Å": 8.77, "neighbours": 4, "J_meV": -1.0}, {"pair": "Ag1–Ag1", "distance_Å": 6.85, "neighbours": 2, "J_meV": 2.7}]}, "ground_state": {"method": "r²SCAN", "program": "dft", "energy_above_hull_meV_per_atom": 73, "magnetic_order": "ferromagnetic", "kind_of_order_is_decided_in_this_method": false}, "notes_on_the_results": {"notes": ["No d or f shell in it has a moment of over 0.25 μB, so the model takes the atoms with the largest moments for its spins. Such moments needn't act as rigid spins, so its temperatures may be far off.", "An oxide or a halide without a gap is often a false metal, whose couplings can be far from the real crystal's.", "In this calculation it is a metal. The moment on F1 (0.12 μB) counts as induced, and not as a spin. Induced moments are by Hirshfeld's partitioning. Divalent silver is like divalent copper, for which KCuF₃ came out over four times too warm, and it has hardly been tested here.", "All of one atom's couplings add up to: Ag1 +17.5, Ag2 +41.3 meV. The model fades them out between 12 and 24 Å, and each sum is of the faded ones, though the chief couplings are given whole.", "Cooled in UppASD, the model ends in a spiral or canted state, 0.43 meV per spin below this order. That gain is 2.5% of the cooled state's energy. In that state the Ag2–Ag2 pairs at 4.47 Å that are parallel in this order have a mean cosine of −0.45, and the Ag2–Ag2 pairs at 8.77 Å that are parallel in this order have a mean cosine of −0.45.", "In a classical Monte Carlo (UppASD) the cooled state orders at 58 K, against 164 K in mean field. Since that state isn't the collinear order that was calculated, neither of its temperatures is given as a value. Couplings from small turns may not hold so far from the calculated order, so they suggest only that turning some spins would lower it. Moments this small change their size as they turn, which the model leaves out, so the temperatures may be wrong by a factor of two or more.", "The response is on a k-mesh of 600 points, with a smearing of 0.1 eV.", "A metal's distant couplings converge slowly. In our test on 142 metals of up to 16 atoms, by the force theorem, a k-mesh 1.5 times as fine, with the couplings faded out by 36 Å, changed the mean-field temperature by a median 1%. It changed those stiffnesses and magnon speeds that we would give as values by a median 3%, and one in ten by over 14%, and it reversed the order's stability against small turns in 9 of the metals.", "The remaining notes are on the crystal's structure and ground state.", "The magnetic order is undecided, since the lowest states are too close to rank with confidence.", "The ground state's Fermi level lies about 0.4 eV below a gap of about 1.9 eV, with 1 hole between them for every 12 atoms."]}, "run_times": {"this_property": ["r²SCAN single point (12 atoms, 72 k-points, spin-polarised, light settings): 19 s on 4 vCPUs (AMD EPYC).", "r²SCAN single point with exchange couplings (12 atoms, 600 k-points, spin-polarised): 7.7 min on 16 vCPUs (Intel Xeon).", "UppASD, classical Heisenberg Monte Carlo temperature scan with the model's ground state (3 spins and 1,251 couplings per cell, supercells of some thousands of spins): 5.0 min on 2 vCPUs (AMD EPYC).", "Together these used 2.2 vCPU-hours."]}}